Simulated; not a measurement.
{"formula": "Co3B", "space_group": "Pnma", "property": "magnetocrystalline anisotropy and orbital moments", "method": {"name": "r²SCAN with spin–orbit coupling, in the projected form, by second variation, summed by tetrahedra, without the spins' canting", "program": "dft", "known_error": "On 20 ferromagnetic metals in our tests, given their measured structures and orders, it had the measured easy direction for 16 and the anisotropy constant within a factor of two for 10, but another order can reverse its sign. r²SCAN has no unique form for spins that can tilt. On 60 random magnets with small cells, in the DFT code but with smearing, older PAW data and coarser k-meshes, the spin–orbit part in its multicollinear form, which we trust less, differed from the projected form's by a median of 21%, and had the other sign for 6."}, "notes": ["The anisotropy field is 2K/M, the magnetic hardness is √(K/μ₀M²), and the bound on the energy product is for a coercivity as large as that field.", "The anisotropy is for 0 K, and includes the dipolar energy. We haven't tested the orbital moments against measurements.", "An element's sites are numbered as they come in the structure.", "The remaining notes are on the crystal's structure and ground state.", "r²SCAN puts the magnetic metals Cr, Fe and Co too low in energy beside many of their compounds, so one that has been made can seem unstable, most of all where that element is among its competing phases.", "r²SCAN can give a metal moments that are too large, or that the real one lacks, and can choose the wrong order."], "structure": {"cell": {"a": 5.11, "b": 6.571, "c": 4.403}, "sites": [["Co", "4c", 0.0228, 0.25, 0.1344], ["Co", "8d", 0.1838, 0.0594, 0.6507], ["B", "4c", 0.3801, 0.25, 0.9392]], "relaxed_in": "r²SCAN", "starting_structure": "a measured one from the Crystallography Open Database"}, "values": {"anisotropy_constant_MJ_per_m3": 1.14, "anisotropy_energy_meV_per_magnetic_atom": 0.087, "easy_axis": "c", "hard_axis": "b", "direction_is_clear_of_the_k_point_error": true, "anisotropy_field_T": 2.1, "magnetic_hardness_parameter": 0.89, "bound_on_the_energy_product_kJ_per_m3": 355, "spin_magnetisation_T": 1.34, "orbital_moments_μB": {"spins along c": {"Co1": 0.072, "Co2": 0.053}, "spins along a": {"Co1": 0.065, "Co2": 0.056}}}, "measured": ["Measured: saturation moment per atom 0.833 μB (Fe3C type).", "Measured: saturation moment per atom 0.84 μB (Fe3C type, bulk magnetic measurements)."], "ground_state": {"method": "r²SCAN", "program": "dft", "energy_above_hull_meV_per_atom": 36, "magnetic_order": "ferromagnetic"}, "notes_on_the_results": {"notes": ["Spin–orbit coupling is added to the collinear state by second variation. In r²SCAN the spin moments within atomic spheres are Co1 1.50, Co2 1.52, B −0.10 μB.", "The easiest direction is c. Spins along a cost 0.087 meV per magnetic atom more, and along b, the hardest, 0.098. The barrier between the first two is K = 1.14 MJ/m³, to within about 0.01 from the k-points and how they are summed.", "In meV per magnetic atom, the energy along a less that along c is made of +0.085 from spin–orbit coupling in second variation with smearing, +0.001 from removing the smearing and +0.002 from the dipolar fields between the atoms (without a sample's shape). Half the change in each element's spin–orbit energy is Co +0.084, B +0.000. That splits what two elements cause together equally between them, and would add up to the first part if second order were exact.", "Orbital moments are means over a site's atoms, projected on orthogonalised (Löwdin) atomic orbitals, in second variation, and positive where parallel to the atom's spin.", "The dipolar part is summed over the spin density of the run without spin–orbit coupling. It leaves out each atom's field on itself, taking an atom to be all the points that lie nearest to it.", "In its projected form, r²SCAN sees the spin density only along the direction that is being tested, so a tilt of the spins away from that direction has no exchange field. Symmetry lets the spins cant when they lie along some of these directions. The projected form leaves out the energy of that canting, which can exceed the whole anisotropy, and reverse its sign.", "The finest k-mesh has 2,592 points. The directions' energies are summed on it by tetrahedra, which have no smearing but converge more slowly with the k-mesh. The density, the spin and orbital moments and the elements' shares have a Gaussian smearing of 0.1 eV. The PAW data and the cutoff, of 561 eV, are the defaults of the DFT code."]}, "run_times": {"this_property": ["r²SCAN single point (16 atoms, 324 k-points, spin-polarised): 90 s on 8 vCPUs (Intel Xeon).", "NumPy and SciPy, dipolar sum over the spin density: 12 s on 8 vCPUs (Intel Xeon).", "r²SCAN single point with force-theorem magnetic anisotropy, continued from the converged state (16 atoms, 324 k-points, 2,592-point k-mesh for the non-self-consistent bands, spin-polarised): 15 min on 8 vCPUs (Intel Xeon).", "Together these used 2.2 vCPU-hours."]}}